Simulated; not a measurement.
{"formula": "Sc6Zr2O", "space_group": "C2/m", "property": "surface energy and work function", "of": {"face": "(0 0 1)", "terminations": ["ScZr, with ScZr at 2.49 Å beneath it as cut", "2 Sc, with O at 1.28 Å beneath it as cut"]}, "method": {"name": "r²SCAN on a slab", "program": "dft", "known_error": "In our r²SCAN tests on four faces of Fe and Ni, work functions were 0.25 to 1.0 eV too low, and Fe's mean surface energy matched measurement; other magnets' are untested."}, "notes": ["The slab was started in the crystal's magnetic order, and no other was tried at the face.", "The surface stress is rough: in our test on one face of a metal, it went from 0.8 to 1.9 N/m with the mesh and the thickness.", "The cut breaks 21.2 Sc–Zr (3.31 to 3.51 Å) and 15.9 Sc–Sc (2.95 to 3.29 Å) bonds per nm², for the two new faces together.", "The slab's two sides differ, so its energy and stress are their means, and any pair of numbers is in the order of the terminations.", "The slab is bare and stoichiometric. A learned potential (PET-OMat) chose its cut and starting positions, from which r²SCAN relaxed it, with its middle held. A reconstruction may have been missed, and no other thickness was tried."], "caution": "The crystal's structure or ground state is in some doubt; see the notes after the results.", "structure": {"cell": {"a": 11.775, "b": 3.207, "c": 10.168, "beta": 90.94}, "sites": [["Sc", "4i", 0.1676, 0, 0.1257], ["Sc", "4i", 0.4378, 0, 0.6221], ["Sc", "4i", 0.4341, 0, 0.1256], ["Zr", "4i", 0.1765, 0, 0.6227], ["O", "2a", 0, 0, 0]], "relaxed_in": "r²SCAN", "starting_structure": "a calculated one from the Alexandria database", "slab": {"atoms": 36, "thickness_A": 20.3, "surface_cell": {"a": 3.21, "b": 11.78, "gamma": 90.0}}}, "values": {"mean_surface_energy_J_per_m2": 1.35, "work_function_eV": [3.76, 3.64], "mean_tensile_surface_stress_averaged_over_directions_N_per_m": 0.4, "outer_atoms_move_out_from_slab_middle_A": [{"Sc": 0.16, "Zr": -0.26}, {"Sc": {"least": -0.24, "greatest": 0.03}}]}, "ground_state": {"method": "r²SCAN", "program": "dft", "energy_above_hull_meV_per_atom": 59, "magnetic_order": "antiferromagnetic"}, "notes_on_the_results": {"notes": ["Another cut of this face gives 1.2 J/m².", "The remaining notes are on the crystal's structure and ground state.", "DFT often gives a metal weak moments that the real one lacks, so this one's may not be real."]}, "run_times": {"this_property": ["The learned potential PET-OMat, first guess at the structure, which DFT may not use (18 atoms): 8 s on 4 vCPUs (Intel Xeon).", "The learned potential PET-OMat, screening and relaxations of candidate slabs, 4 runs: from 78 s (at most 131 atoms, 1 face) to 3.9 min (at most 96 atoms, 13 faces) on 16 vCPUs, summing to 9.2 min.", "r²SCAN relaxation in a fixed cell, 4 runs (spin-polarised, cell with vacuum): from 1.9 min (36 atoms, 24 k-points, 5 steps) to 27 min (72 atoms, 24 k-points, 13 steps) on 16 vCPUs (AMD EPYC), summing to 42 min.", "r²SCAN single point, 8 runs (spin-polarised): from 2.8 min (18 atoms, 595 k-points) to 16 min (72 atoms, 45 k-points, cell with vacuum) on 16 vCPUs, summing to 45 min.", "Together these used 26 vCPU-hours.", "These runs were for 4 cuts of its faces together."]}}